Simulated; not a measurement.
{"formula": "TaCoGa5", "space_group": "P4/mmm", "property": "electric field gradients and quadrupole couplings", "method": {"name": "r²SCAN", "program": "dft", "known_error": "In our tests on 74 crystals, 83 quadrupole couplings of various elements lay typically 10% from the measured ones, and within 25% four times in five, though small ones can be far off."}, "notes": ["The gradients are for atoms at rest. Vzz is the tensor's principal value of largest size. A coupling is the size of eQVzz/h, for the isotope's tabulated quadrupole moment Q (Stone, IAEA, INDC(NDS)-0833, 2021). A site's number counts its element's sites in the structure's order.", "Spin–orbit coupling is left out, which can move the gradients at and beside Ta. In our tests it moved some heavy elements' by next to nothing, and Bi's in Bi₂Se₃ by over half.", "The remaining notes are on the crystal's structure and ground state.", "r²SCAN puts the magnetic metals Cr, Fe and Co too low in energy beside many of their compounds, so one that has been made can seem unstable, most of all where that element is among its competing phases."], "caution": "Some of these results are doubtful; see the notes after them.", "values": {"sites": {"Ta": {"Vzz_1e21_V_per_m2": -12.0, "asymmetry": 0.0, "isotope": "181Ta", "quadrupole_coupling_size_MHz": 918, "highest_NQR_line_MHz": 197}, "Co": {"Vzz_1e21_V_per_m2": 1.15, "asymmetry": 0.0, "isotope": "59Co", "quadrupole_coupling_size_MHz": 11.7, "highest_NQR_line_MHz": 2.5}, "Ga1": {"Vzz_1e21_V_per_m2": 4.68, "asymmetry": 0.0, "Vzz_axis": "along c", "isotope": "69Ga", "quadrupole_coupling_size_MHz": 19.3, "highest_NQR_line_MHz": 9.67}, "Ga2": {"Vzz_1e21_V_per_m2": 12.2, "asymmetry": 0.47, "Vzz_axis": "at right angles to c", "isotope": "69Ga", "quadrupole_coupling_size_MHz": 50.5, "highest_NQR_line_MHz": 26.1}}}, "structure": {"cell": {"a": 4.075, "c": 6.377}, "sites": [["Ta", "1a", 0, 0, 0], ["Co", "1b", 0, 0, 0.5], ["Ga", "1c", 0.5, 0.5, 0], ["Ga", "4i", 0, 0.5, 0.2985]], "relaxed_in": "r²SCAN", "starting_structure": "a calculated one from the Alexandria database"}, "ground_state": {"method": "r²SCAN", "program": "dft", "energy_above_hull_meV_per_atom": 87, "magnetic_order": "none"}, "notes_on_the_results": {"notes": ["By Löwdin's projections, Ga1's p orbital along the axis of Vzz holds 0.67 electrons, and the two across it 0.76 each on average; Ga2's p orbital along the axis of Vzz holds 0.57 electrons, and the two across it 0.80 each on average. These counts move charge from anions to cations, so they compare only between sites with like neighbours, and to about 0.03 electron. In our tests such counts followed large changes of a gradient, but not always those of about 10%.", "At Ta and Co, a coarser mesh of k-points may change the gradient by up to a quarter, or by 0.04 × 10²¹ V/m² where it is small."]}, "run_times": {"this_property": ["r²SCAN single point with electric field gradients (7 atoms, 3,528 k-points): 10 s on 16 vCPUs (AMD EPYC).", "r²SCAN single point with electric field gradients (7 atoms, 1,694 k-points): 39 s on 4 vCPUs (Intel Xeon).", "r²SCAN single point (7 atoms, 810 k-points): 15 s on 4 vCPUs (AMD EPYC).", "Together these used 6.3 vCPU-minutes."]}}